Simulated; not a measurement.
{"material": "amorphous Co₇₃B₂₀Zr₇", "nominal_atomic_percent": {"B": 20.0, "Co": 73.0, "Zr": 7.0}, "how_its_cells_were_made": "The learned potential PET-OMat-S 1.0 cooled 4 melts of about 100 atoms (starting temperature 2500 to 2600 K) at 69 to 72 K/ps, with its pressure corrected to DFT's, to 45% of their starting temperature, and then to 300 K in a few ps. VASP, in r²SCAN at one k-point, with collinear spin from a ferromagnetic start, then relaxed each glass's atoms and volume at 0 K. So fast a quench leaves more disorder than a real glass has, and the composition may really crystallise or unmix.", "cell": "Number 1 of 4. One cell's values scatter about the glass's.", "atoms_in_the_cell": {"B": 20, "Co": 72, "Zr": 7}, "structure": {"method": "A learned potential's quench, relaxed in r²SCAN by VASP.", "cubic_cell_side_angstrom": 10.129, "positions_angstrom": {"B": [[4.98, 7.83, 2.33], [1.32, 3.5, 7.11], [4.66, 4.68, 1.26], [4.83, 1.16, 0.23], [8.26, 5.66, 7.43], [5.37, 7.76, 0.5], [1.82, 5.68, 2.69], [7.2, 5.42, 4.65], [9.57, 9.83, 5.49], [7.2, 4.27, 3.36], [6.01, 1.33, 9.01], [0.48, 0.97, 2.25], [6.91, 6.62, 8.21], [9.66, 2.84, 9.78], [8.77, 9.05, 9.8], [7.37, 6.7, 1.1], [0.84, 6.52, 6.17], [8.18, 3.93, 9.88], [4.49, 2.41, 6.12], [5.08, 9.55, 5.63]], "Co": [[0.63, 1.89, 8.26], [8.06, 6.4, 3.07], [8.74, 8.6, 4.06], [0.56, 9.04, 2.91], [8.94, 1.16, 6.95], [9.32, 0.76, 9.74], [7.36, 0.01, 5.71], [2.82, 0.8, 9.71], [0.23, 7.62, 9.47], [1.75, 7.79, 7.47], [8.84, 9.89, 1.79], [5.08, 9.52, 9.15], [7.78, 2.23, 8.93], [5.62, 3.4, 2.61], [6.01, 3.09, 0.25], [2.68, 0.71, 2.07], [2.45, 4.63, 1.12], [7.71, 2.42, 4.46], [6.81, 8.48, 2.02], [1.09, 2.16, 0.7], [2.42, 5.28, 7.13], [5.94, 5.79, 10.11], [3.28, 9.66, 7.66], [4.28, 5.89, 5.39], [0.93, 9.73, 8.65], [3.56, 8.13, 5.82], [9.42, 0.95, 3.96], [4.68, 4.23, 7.09], [4.34, 9.39, 1.2], [0.97, 9.64, 0.78], [2.74, 8.46, 9.81], [3.84, 6.62, 1.11], [1.45, 7.18, 1.31], [8.13, 4.1, 6.0], [7.05, 8.03, 9.63], [7.5, 4.73, 1.44], [0.43, 2.25, 5.71], [5.35, 1.2, 2.19], [3.69, 2.72, 1.09], [4.39, 2.39, 8.66], [8.94, 6.34, 5.44], [8.34, 5.95, 9.46], [5.65, 1.41, 4.74], [2.12, 6.14, 9.38], [9.15, 4.34, 3.73], [4.05, 4.56, 9.39], [7.16, 0.26, 3.33], [1.81, 3.74, 9.08], [5.72, 5.94, 2.6], [1.68, 0.55, 4.14], [5.7, 3.97, 4.95], [0.2, 5.86, 7.92], [6.08, 8.47, 7.13], [9.11, 7.69, 1.29], [6.75, 4.38, 8.35], [2.08, 5.87, 4.71], [6.86, 0.35, 0.51], [0.19, 6.72, 3.37], [1.23, 0.02, 6.45], [6.49, 5.94, 6.43], [3.75, 2.25, 3.71], [4.74, 9.59, 3.6], [9.35, 3.85, 7.99], [3.46, 0.62, 5.49], [0.4, 4.56, 5.72], [2.91, 3.61, 5.46], [7.37, 10.1, 8.32], [0.76, 8.2, 5.22], [2.71, 1.96, 7.26], [3.66, 4.72, 3.23], [6.63, 2.47, 6.86], [5.3, 0.67, 7.11]], "Zr": [[6.28, 7.73, 4.58], [8.37, 2.33, 1.74], [10.12, 5.01, 0.91], [8.81, 8.18, 7.26], [4.41, 6.91, 8.23], [1.29, 3.18, 3.21], [2.83, 7.93, 3.33]]}}, "density": {"method": "The volume that VASP's r²SCAN gave after the learned potential's quench.", "known_error": "Against 31 measured amorphous metals it was 3% high on average, and its root-mean-square error in a change was 9%.", "g_per_cm3": 8.15}}